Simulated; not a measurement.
{"material": "amorphous Mg₀.₆La₀.₄O₁.₂ on monolayer MoS₂", "family": "amorphous insulators on monolayer channels", "design": {"channel": "MoS2", "host": "Mg", "guest": "La", "share": 0.4, "nitrogen": 0}, "what": "one periodic stack of amorphous Mg₀.₆La₀.₄O₁.₂ and monolayer MoS₂, with two interfaces", "formula": "La22Mg33Mo12H8O70S24", "method": "A stack is periodic, with one perfect trigonal prismatic sheet of 12 formula units between the two faces of a film of the insulator. The film was melted and quenched alone by the learned potential PET-MAD, with every mass set to 25 u, and four hydrogens on each face, which extra anions balance (two H₂O in an oxide). Restraints kept it within 21 Å, the anions apart, and each hydrogen on an anion near its face. That potential, with D3's dispersion, laid the sheet on the film and set the stack's height. Then r²SCAN+rVV10 relaxed its atoms for up to about eight steps at Γ, and r²SCAN at one other k-point lined up the sheet and the film's middle by the potentials at their atoms. The insulator's edges are medians over 6 cells of the glass alone, which PET-MAD quenched and r²SCAN relaxed. They are from PBE0 with 1/ε∞ of exact exchange, in one snapshot of PET-MAD's zero-point and 300 K vibrations. The sheet is cut from the 2H crystal, as r²SCAN+rVV10 relaxes that. Its edges are the free sheet's in HSE06, each moved as spin–orbit coupling moves r²SCAN's. The code is our DFT code, but for the crystal, the spin–orbit shifts and the glass's ε∞, which are VASP's.", "check_against_measurements": {"summary": "This method failed its check, against 20 barriers for holes by photoemission on MoS₂ and WS₂ of one or more layers. A change of insulator was 1.31 eV off (root mean square), where 0.5 was allowed and predicting no change gives 1.28. The values were 1.0 eV off, and the worst, one each of TiO₂ and ZnO, 2.5 eV. Three changes of channel on silica were 0.95 eV off, against 0.57. Six conduction edges by internal photoemission were from 0.4 eV too low to 1.4 eV too high. These figures are from before hydrogen was tethered to the anions in the melt. The channel's gap, which the barrier for electrons subtracts, is unchecked, as are the density, the permittivity and the bonds.", "properties": {}}, "caveats": ["The barriers rest on the dipoles of the film's faces, which the potential and the assumed amount of hydrogen set, and the standard errors leave that out. The potential feels no long-range field, and nothing keeps a film unpolarised. So a stack's barriers are for the film's middle, between faces whose own can differ by 2 eV. An insulator that is grown on a sheet may meet it quite differently, and its screening of the sheet's gap isn't included.", "A stack has a gap if r²SCAN gives it over 0.3 eV at its one k-point. The others are averaged in, and the mean is unsound if they are the majority.", "By our own rule, a cell is partly crystallised if its cations' strongest Bragg peak is over half a perfect crystal's. Glassy ones have 0.15 to 0.4 of it, and some lie between.", "The hybrid's gaps of these glasses can miss those of real films by about 2 eV either way. Silica's is 9.9 eV against a measured 8.9 (Afanas'ev and Stesmans, 2000).", "The quick quench leaves defects in some films, such as molecules of water, or silicon with under four anions."], "this_stack": {"electron_barrier_ev": 2.921, "hole_barrier_ev": 0.385, "r2scan_gap_at_one_k_point_ev": 1.28}, "mean_of_all_stacks": {"electron_barrier_ev": 3.399, "hole_barrier_ev": -0.094, "percent_with_a_gap": 87.5}, "partly_crystallised": false, "strongest_bragg_peak_of_the_cations": 0.223, "closest_pair_across_without_hydrogen": {"atoms": "S–Mg", "angstrom": 2.49}, "hydrogens_on_no_anion": 0, "oxygens_with_two_or_more_hydrogens": 0, "quench_ps": 15.0, "structure_from_learned_potential": {"lattice_angstrom": [[11.0, 0.0, 0.0], [-5.5, 9.526, 0.0], [0.0, 0.0, 24.66]], "sites_fractional": [["Mo", 0.1872, 0.6702, 0.0589], ["S", 0.8564, 0.3394, 0.9958], ["S", 0.8559, 0.3377, 0.1202], ["Mo", 0.3543, 0.0028, 0.0599], ["S", 0.0208, 0.6722, 0.9963], ["S", 0.0209, 0.6691, 0.1229], ["Mo", 0.1876, 0.1694, 0.0609], ["S", 0.8549, 0.8358, 0.9979], ["S", 0.8534, 0.8377, 0.1229], ["Mo", 0.3544, 0.5044, 0.0596], ["S", 0.0231, 0.1702, 0.9965], ["S", 0.0208, 0.1724, 0.1227], ["Mo", 0.5202, 0.8369, 0.0595], ["S", 0.1885, 0.5039, 0.9954], ["S", 0.1865, 0.5022, 0.1207], ["Mo", 0.5237, 0.3372, 0.06], ["S", 0.1876, 0.0038, 0.9975], ["S", 0.1897, 0.0043, 0.1241], ["Mo", 0.6868, 0.6693, 0.0601], ["S", 0.355, 0.3358, 0.9984], ["S", 0.357, 0.3386, 0.1226], ["Mo", 0.8554, 0.0048, 0.0597], ["S", 0.5208, 0.6702, 0.9971], ["S", 0.5203, 0.6715, 0.123], ["Mo", 0.6883, 0.1701, 0.0579], ["S", 0.3544, 0.8376, 0.9963], ["S", 0.3538, 0.836, 0.1226], ["Mo", 0.8546, 0.5049, 0.059], ["S", 0.5188, 0.1695, 0.9964], ["S", 0.5234, 0.17, 0.1222], ["Mo", 0.0224, 0.8374, 0.0606], ["S", 0.6877, 0.5045, 0.9964], ["S", 0.689, 0.5036, 0.123], ["Mo", 0.0218, 0.337, 0.0581], ["S", 0.6882, 0.001, 0.9958], ["S", 0.6877, 0.0052, 0.122], ["O", 0.1765, 0.82, 0.3282], ["O", 0.7344, 0.7036, 0.7788], ["Mg", 0.1828, 0.8603, 0.6342], ["La", 0.0849, 0.1625, 0.8244], ["O", 0.4689, 0.2162, 0.7003], ["La", 0.908, 0.7783, 0.8543], ["O", 0.699, 0.2441, 0.8794], ["O", 0.8455, 0.848, 0.4363], ["O", 0.6653, 0.6201, 0.5354], ["La", 0.2289, 0.9631, 0.7555], ["O", 0.978, 0.4097, 0.3283], ["O", 0.4494, 0.0312, 0.8001], ["O", 0.5116, 0.477, 0.3023], ["O", 0.9372, 0.3542, 0.6618], ["O", 0.316, 0.8679, 0.6879], ["O", 0.8521, 0.1061, 0.7611], ["Mg", 0.1552, 0.4743, 0.3635], ["O", 0.2179, 0.9367, 0.4498], ["Mg", 0.7077, 0.0835, 0.458], ["Mg", 0.1693, 0.5813, 0.573], ["La", 0.4617, 0.6844, 0.28], ["Mg", 0.273, 0.1143, 0.489], ["La", 0.3871, 0.6584, 0.4441], ["O", 0.7662, 0.2808, 0.2424], ["Mg", 0.8348, 0.7376, 0.496], ["O", 0.9356, 0.0025, 0.8821], ["Mg", 0.661, 0.6137, 0.3532], ["Mg", 0.3136, 0.2902, 0.7159], ["O", 0.8708, 0.1069, 0.4121], ["Mg", 0.1127, 0.0597, 0.6033], ["Mg", 0.5127, 0.4749, 0.4869], ["Mg", 0.8872, 0.9245, 0.2892], ["O", 0.9535, 0.8985, 0.5458], ["O", 0.6077, 0.4203, 0.8275], ["O", 0.6833, 0.7131, 0.8906], ["La", 0.4223, 0.9935, 0.391], ["O", 0.2766, 0.7369, 0.521], ["O", 0.5408, 0.8558, 0.7457], ["Mg", 0.1168, 0.3204, 0.6488], ["O", 0.9825, 0.8393, 0.2454], ["O", 0.8691, 0.0867, 0.2764], ["Mg", 0.7915, 0.4187, 0.8347], ["Mg", 0.9709, 0.0639, 0.7044], ["Mg", 0.7409, 0.9084, 0.9021], ["La", 0.6192, 0.3262, 0.3058], ["O", 0.2414, 0.5241, 0.6345], ["O", 0.7622, 0.0268, 0.5268], ["Mg", 0.3825, 0.3657, 0.3638], ["O", 0.1359, 0.5612, 0.2311], ["Mg", 0.8954, 0.7908, 0.7184], ["Mg", 0.9518, 0.3179, 0.7408], ["La", 0.8187, 0.5699, 0.5914], ["O", 0.9923, 0.3393, 0.8417], ["La", 0.057, 0.2995, 0.2551], ["O", 0.7947, 0.3063, 0.4489], ["O", 0.035, 0.4036, 0.5386], ["O", 0.2747, 0.2676, 0.628], ["Mg", 0.9688, 0.4745, 0.4748], ["La", 0.7701, 0.8838, 0.6014], ["O", 0.5684, 0.8897, 0.4237], ["O", 0.6585, 0.9541, 0.8448], ["O", 0.3174, 0.3426, 0.8729], ["O", 0.6512, 0.1443, 0.3461], ["O", 0.8262, 0.5917, 0.3416], ["O", 0.1241, 0.1676, 0.471], ["O", 0.5959, 0.0957, 0.6208], ["La", 0.4442, 0.1992, 0.8561], ["O", 0.0424, 0.9921, 0.3439], ["Mg", 0.7283, 0.8916, 0.766], ["Mg", 0.1134, 0.5644, 0.8218], ["O", 0.7591, 0.297, 0.769], ["O", 0.0713, 0.6674, 0.6086], ["La", 0.8379, 0.2359, 0.5842], ["O", 0.1911, 0.9547, 0.8597], ["La", 0.0058, 0.6202, 0.2801], ["La", 0.6474, 0.4622, 0.73], ["Mg", 0.012, 0.5551, 0.6795], ["La", 0.442, 0.5306, 0.6014], ["O", 0.4024, 0.1877, 0.3606], ["Mg", 0.9251, 0.0196, 0.4861], ["Mg", 0.7674, 0.154, 0.8245], ["O", 0.7967, 0.8814, 0.6901], ["O", 0.7156, 0.3522, 0.5586], ["Mg", 0.1453, 0.8148, 0.5167], ["Mg", 0.6274, 0.2785, 0.4874], ["O", 0.972, 0.1229, 0.6224], ["La", 0.4779, 0.9228, 0.5547], ["O", 0.8694, 0.6135, 0.6888], ["Mg", 0.4693, 0.8691, 0.8196], ["O", 0.0038, 0.9381, 0.775], ["Mg", 0.7391, 0.9072, 0.3897], ["O", 0.9578, 0.6535, 0.489], ["O", 0.701, 0.7954, 0.3239], ["O", 0.4558, 0.2841, 0.5052], ["O", 0.961, 0.5992, 0.8433], ["Mg", 0.6973, 0.0882, 0.2751], ["La", 0.2349, 0.0457, 0.2777], ["O", 0.3226, 0.4979, 0.2302], ["O", 0.5163, 0.5266, 0.4124], ["La", 0.0172, 0.803, 0.3941], ["Mg", 0.8451, 0.261, 0.3773], ["La", 0.4728, 0.2286, 0.6059], ["Mg", 0.0634, 0.1479, 0.3893], ["O", 0.5278, 0.7712, 0.601], ["O", 0.1366, 0.4877, 0.4394], ["O", 0.3255, 0.6695, 0.8207], ["O", 0.2941, 0.1837, 0.7854], ["O", 0.0969, 0.5343, 0.7443], ["O", 0.117, 0.261, 0.7253], ["O", 0.4535, 0.2266, 0.2446], ["O", 0.2532, 0.9951, 0.5681], ["Mg", 0.1545, 0.3579, 0.4913], ["La", 0.5131, 0.5789, 0.8332], ["Mg", 0.382, 0.3603, 0.2372], ["La", 0.5839, 0.077, 0.7163], ["O", 0.5153, 0.9267, 0.2545], ["O", 0.3319, 0.6489, 0.3539], ["O", 0.0832, 0.9442, 0.6705], ["O", 0.1867, 0.1972, 0.2408], ["O", 0.3508, 0.4893, 0.5132], ["O", 0.4422, 0.4957, 0.7329], ["O", 0.1891, 0.3199, 0.3512], ["O", 0.6031, 0.4664, 0.6352], ["La", 0.3393, 0.658, 0.7181], ["O", 0.5294, 0.0764, 0.4796], ["H", 0.2182, 0.5479, 0.222], ["H", 0.9615, 0.8334, 0.2072], ["H", 0.4778, 0.9368, 0.2206], ["H", 0.7398, 0.2803, 0.2052], ["H", 0.3032, 0.3593, 0.9101], ["H", 0.2073, 0.9085, 0.8897], ["H", 0.9889, 0.3429, 0.8807], ["H", 0.7179, 0.2416, 0.9173]]}, "structure_after_r2scan": {"lattice_angstrom": [[11.0, 0.0, 0.0], [-5.5, 9.526, 0.0], [0.0, 0.0, 24.66]], "sites_fractional": [["Mo", 0.1998, 0.5911, 0.0619], ["S", 0.8675, 0.2572, 0.9973], ["S", 0.8698, 0.2593, 0.1239], ["Mo", 0.3688, 0.9247, 0.0623], ["S", 0.0354, 0.5917, 0.9972], ["S", 0.0319, 0.5914, 0.1246], ["Mo", 0.2013, 0.0917, 0.0618], ["S", 0.8693, 0.7595, 0.9963], ["S", 0.8663, 0.7566, 0.1228], ["Mo", 0.3678, 0.4251, 0.0612], ["S", 0.0372, 0.0916, 0.9971], ["S", 0.0342, 0.0909, 0.1248], ["Mo", 0.5326, 0.7555, 0.0618], ["S", 0.2006, 0.4256, 0.9978], ["S", 0.1996, 0.4226, 0.1243], ["Mo", 0.535, 0.2585, 0.0612], ["S", 0.2035, 0.9254, 0.9985], ["S", 0.2004, 0.924, 0.1253], ["Mo", 0.6999, 0.5919, 0.0593], ["S", 0.368, 0.2572, 0.9978], ["S", 0.3689, 0.2596, 0.1245], ["Mo", 0.8702, 0.9258, 0.0606], ["S", 0.5319, 0.5911, 0.9968], ["S", 0.5349, 0.59, 0.1243], ["Mo", 0.7008, 0.0921, 0.0616], ["S", 0.3668, 0.7577, 0.9986], ["S", 0.3671, 0.7564, 0.1257], ["Mo", 0.8682, 0.4258, 0.0603], ["S", 0.5332, 0.0903, 0.9982], ["S", 0.5358, 0.0933, 0.1254], ["Mo", 0.0346, 0.7576, 0.0606], ["S", 0.7006, 0.4252, 0.997], ["S", 0.7016, 0.427, 0.1237], ["Mo", 0.0345, 0.2563, 0.0604], ["S", 0.7001, 0.9241, 0.0003], ["S", 0.7022, 0.9243, 0.1247], ["O", 0.1778, 0.8448, 0.3252], ["O", 0.7286, 0.7189, 0.7767], ["Mg", 0.182, 0.8787, 0.6338], ["La", 0.074, 0.1823, 0.8245], ["O", 0.4614, 0.2302, 0.7011], ["La", 0.8953, 0.7987, 0.8509], ["O", 0.6929, 0.2799, 0.8834], ["O", 0.8427, 0.8667, 0.4336], ["O", 0.6663, 0.6461, 0.536], ["La", 0.2227, 0.9902, 0.7537], ["O", 0.9796, 0.4321, 0.3264], ["O", 0.4338, 0.0475, 0.8007], ["O", 0.5147, 0.5005, 0.3027], ["O", 0.9284, 0.3694, 0.663], ["O", 0.3108, 0.8846, 0.6903], ["O", 0.8264, 0.1153, 0.763], ["Mg", 0.1584, 0.496, 0.3621], ["O", 0.2181, 0.9602, 0.4481], ["Mg", 0.7084, 0.1078, 0.4565], ["Mg", 0.1676, 0.6031, 0.5728], ["La", 0.4673, 0.7124, 0.2789], ["Mg", 0.2733, 0.138, 0.4874], ["La", 0.3854, 0.6803, 0.4447], ["O", 0.7718, 0.3081, 0.2402], ["Mg", 0.8333, 0.756, 0.4936], ["O", 0.9171, 0.0189, 0.8817], ["Mg", 0.6652, 0.6388, 0.3533], ["Mg", 0.3033, 0.3129, 0.7164], ["O", 0.8715, 0.1298, 0.4091], ["Mg", 0.1103, 0.0809, 0.6038], ["Mg", 0.5111, 0.4986, 0.4883], ["Mg", 0.8862, 0.943, 0.2867], ["O", 0.9574, 0.9195, 0.5422], ["O", 0.5954, 0.441, 0.8278], ["O", 0.6674, 0.7344, 0.8893], ["La", 0.4243, 0.0136, 0.39], ["O", 0.2711, 0.7569, 0.519], ["O", 0.5346, 0.8674, 0.7562], ["Mg", 0.1077, 0.3398, 0.6498], ["O", 0.9887, 0.8634, 0.2438], ["O", 0.8658, 0.101, 0.2653], ["Mg", 0.7807, 0.4435, 0.8369], ["Mg", 0.9588, 0.0822, 0.7038], ["Mg", 0.7232, 0.9272, 0.8997], ["La", 0.625, 0.3515, 0.3065], ["O", 0.2333, 0.5459, 0.6372], ["O", 0.7652, 0.0506, 0.524], ["Mg", 0.3853, 0.3906, 0.3634], ["O", 0.1578, 0.5752, 0.2333], ["Mg", 0.8946, 0.8096, 0.7141], ["Mg", 0.9372, 0.3348, 0.7426], ["La", 0.8146, 0.5896, 0.5915], ["O", 0.9824, 0.3582, 0.8427], ["La", 0.0552, 0.3144, 0.2553], ["O", 0.7952, 0.3307, 0.4482], ["O", 0.0325, 0.4244, 0.539], ["O", 0.2675, 0.2877, 0.6301], ["Mg", 0.9709, 0.4972, 0.4743], ["La", 0.7665, 0.901, 0.5959], ["O", 0.5676, 0.9122, 0.4229], ["O", 0.623, 0.001, 0.8672], ["O", 0.3058, 0.3583, 0.8772], ["O", 0.6563, 0.1682, 0.3446], ["O", 0.8314, 0.6167, 0.3377], ["O", 0.1249, 0.1909, 0.4688], ["O", 0.5896, 0.1124, 0.6217], ["La", 0.4343, 0.2191, 0.8563], ["O", 0.043, 0.0204, 0.3412], ["Mg", 0.7228, 0.8981, 0.7584], ["Mg", 0.1014, 0.5815, 0.8246], ["O", 0.7469, 0.3183, 0.7713], ["O", 0.0672, 0.6872, 0.6079], ["La", 0.8327, 0.2531, 0.5841], ["O", 0.173, 0.9791, 0.8589], ["La", 0.016, 0.6436, 0.2792], ["La", 0.6413, 0.4772, 0.7296], ["Mg", 0.0078, 0.5717, 0.6791], ["La", 0.4358, 0.5519, 0.6041], ["O", 0.4029, 0.212, 0.3577], ["Mg", 0.9263, 0.0411, 0.4837], ["Mg", 0.7481, 0.1745, 0.8278], ["O", 0.7904, 0.8963, 0.6854], ["O", 0.7111, 0.3712, 0.5588], ["Mg", 0.1405, 0.837, 0.5157], ["Mg", 0.6268, 0.3028, 0.4869], ["O", 0.9672, 0.141, 0.6223], ["La", 0.4722, 0.9453, 0.5525], ["O", 0.8643, 0.6284, 0.6886], ["Mg", 0.4558, 0.8884, 0.8265], ["O", 0.9901, 0.9624, 0.772], ["Mg", 0.7369, 0.9291, 0.3887], ["O", 0.9575, 0.6749, 0.4855], ["O", 0.7023, 0.8192, 0.3223], ["O", 0.454, 0.3068, 0.5048], ["O", 0.9522, 0.6206, 0.848], ["Mg", 0.6988, 0.113, 0.2729], ["La", 0.238, 0.0768, 0.2789], ["O", 0.3795, 0.5517, 0.2136], ["O", 0.5176, 0.551, 0.4129], ["La", 0.019, 0.8289, 0.3928], ["Mg", 0.8477, 0.2873, 0.3775], ["La", 0.4686, 0.2473, 0.6064], ["Mg", 0.0659, 0.1746, 0.3882], ["O", 0.5243, 0.7935, 0.5963], ["O", 0.1357, 0.502, 0.4379], ["O", 0.3125, 0.6844, 0.8259], ["O", 0.2871, 0.211, 0.7862], ["O", 0.0861, 0.553, 0.7466], ["O", 0.1018, 0.2774, 0.7269], ["O", 0.4643, 0.2518, 0.2421], ["O", 0.2554, 0.0155, 0.5684], ["Mg", 0.1534, 0.3785, 0.4926], ["La", 0.4963, 0.5922, 0.8312], ["Mg", 0.4006, 0.393, 0.2353], ["La", 0.575, 0.0905, 0.7176], ["O", 0.5159, 0.9506, 0.2537], ["O", 0.3328, 0.6715, 0.3532], ["O", 0.0787, 0.9591, 0.6692], ["O", 0.202, 0.2357, 0.2349], ["O", 0.3484, 0.5115, 0.5148], ["O", 0.4324, 0.517, 0.7332], ["O", 0.1911, 0.3414, 0.346], ["O", 0.5963, 0.485, 0.6356], ["La", 0.3271, 0.6764, 0.7219], ["O", 0.5293, 0.1009, 0.477], ["H", 0.2404, 0.5743, 0.2168], ["H", 0.9629, 0.8516, 0.206], ["H", 0.4721, 0.9677, 0.2232], ["H", 0.7295, 0.3054, 0.2056], ["H", 0.2879, 0.3808, 0.9131], ["H", 0.1917, 0.9271, 0.886], ["H", 0.9719, 0.3619, 0.8815], ["H", 0.7064, 0.2474, 0.9177]]}, "definitions": "The barrier for holes is the channel's valence edge less the insulator's, and that for electrons is the insulator's conduction edge less the channel's. By our own rule, the glass's valence edge passes over one filled level for every 20 anions, which in oxides usually puts it 0.2 to 0.7 eV under the highest, and with nitrogen can put it further. Its conduction edge passes over up to as many empty levels that are spread over fewer than ten atoms.", "run_times": ["r²SCAN and HSE06 on the channel in our DFT code, 2 runs (3 to 12 atoms): 8 to 30 s each on 16 vCPUs (AMD EPYC, Intel Xeon).", "melt, quench and vibrations of the glass with PET-MAD, 6 runs (110 atoms): 2,169 to 2,348 s each on 4 vCPUs (AMD EPYC).", "r²SCAN relaxation of the glass in our DFT code, 6 runs (110 atoms): 108 to 551 s each on 16 vCPUs (AMD EPYC).", "levels of the glass in our DFT code, once with HSE06 and twice with dielectric-dependent PBE0, 6 runs (110 atoms): 311 to 497 s each on 16 vCPUs (AMD EPYC).", "melt and quench of the film with PET-MAD, 16 runs (133 atoms): 768 to 2,721 s each on 4 vCPUs (AMD EPYC, Intel Xeon).", "relaxation of the sheet on the film with PET-MAD and D3, 16 runs (169 atoms): 259 to 857 s each on 4 vCPUs (AMD EPYC, Intel Xeon).", "r²SCAN+rVV10 relaxation of the stack in our DFT code, 16 runs (169 atoms): 80 to 221 s each on 16 vCPUs (AMD EPYC, Intel Xeon)."]}